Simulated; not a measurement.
{"formula": "InSbO4", "space_group": "P2_1/c", "property": "point defect", "of": {"defect": "interstitial O"}, "method": {"name": "HSE06 supercell at one k-point, with the atoms held where r²SCAN left them after a search in PBEsol, and corrected for its size", "program": "VASP 6.6.1, with our DFT code for the band gap and the permittivities, and pydefect 0.10.1 for the correction"}, "notes": ["Charges from +2 to −2 were calculated, in a supercell of 72 atoms whose images lie 9.6 Å apart. There, at one mean-value k-point, away from Γ, VASP relaxed 17 defect structures with PBEsol, and then, with r²SCAN, the best at each charge that the defect held. A relaxation stops, often at its first step in the second functional, once it is predicted to gain under 4 meV more in the first or 8 meV in the second, and that gain is counted. One that runs out of steps may have up to 50 meV left. The size correction (after Kumagai and Oba) uses a static permittivity of 9.8 to 13.0 by axis.", "VASP then ran HSE06 on four of the defect's structures and on the perfect cell, with the atoms held. Those are the states that were stable in r²SCAN or might become so, and the hybrid hasn't tested any other charge. The valence-band top is the perfect cell's highest level, moved by r²SCAN's step from its k-point to the true top, and the gap of 2.7 eV is HSE06's by our DFT code. These values leave out spin–orbit coupling, which hardly changes the ground state's gap.", "Each charge's spin was chosen at a k-point that splits degenerate levels, and in PBEsol unless another came close there, so a higher one may be the true one. Only its likeliest places were calculated, so a lower one may have been missed. Only the nearest neighbours are listed, so longer bonds may be left out.", "The remaining notes are on the crystal's structure and ground state.", "The gap of an oxide of Zn, Cd, In or tetravalent Sn in r²SCAN is often half the real one."], "caution": "Some of these results are doubtful; see the notes after them.", "values": {"host_band_gap_eV": 2.74, "stable_charges": [1, 0], "further_charges_may_be_stable": true, "transition_levels": [{"charges": "+1/0", "above_valence_band_eV": 0.85, "below_conduction_band_eV": 1.89}]}, "structure": {"cell": {"a": 5.754, "b": 4.802, "c": 5.691, "beta": 111.22}, "sites": [["In", "2a", 0, 0, 0], ["Sb", "2d", 0.5, 0, 0.5], ["O", "4e", 0.1712, 0.1714, 0.3686], ["O", "4e", 0.3631, 0.7141, 0.6737]], "relaxed_in": "r²SCAN", "starting_structure": "a calculated one from the Alexandria database"}, "ground_state": {"method": "r²SCAN", "program": "our DFT code", "energy_above_hull_meV_per_atom": 0, "magnetic_order": "none"}, "notes_on_the_results": {"notes": ["The study in r²SCAN has these doubts. At a charge of +2, but for the move of the valence-band top to HSE06's, holes are bound hardly more deeply than in the perfect crystal, if at all, and may lie on the host. So that charge isn't counted. Whether a charge more positive than +1 is stable isn't known, since that turns on an energy that this method can't give. The hybrid ran only on its structures, so a level beside a charge of +2 isn't settled here either.", "As the Fermi level rises through the gap, the defect's charge goes from +1 to 0. (+1/0) lies 0.85 eV above the valence-band top and 1.89 eV below the conduction-band bottom. No negative state was found to be stable in the gap.", "Counting from the valence-band top, the study from r²SCAN's energies, in the same gap, has (+2/+1) at 0.02 eV; (+1/0) at 0.96 eV. Not all of that study's levels are settled.", "At a charge of 0, it has 1 O at 1.50 Å. At a charge of +1, with one unpaired electron and 84% of the atoms' spin on two O, it has 1 O at 1.38 Å.", "At a charge of +2, HSE06 leaves a force of 1.8 eV/Å, net of any in the perfect cell, on an atom of a localised state that misses being stable by 0.45 eV, so that state might gain up to some tenths of an eV by relaxing.", "HSE06 often makes so wide a gap too narrow, by a few tenths of an eV or, in the widest, by over 2 eV, so levels may lie further from one edge or both than is given, and one just inside the true gap may be missed."], "on_the_method": {"known_error": "This sort of defect wasn't checked systematically, but donors' levels deeper than 0.1 eV were 0.3 eV from measured ones on average, and anion vacancies' 0.5 eV."}}, "run_times": {"this_property": ["Our DFT code, r²SCAN single point (12 atoms, 64 k-points): 11 s on 4 vCPUs (AMD EPYC).", "Our DFT code, HSE06 single point (12 atoms, 64 k-points): 28 s on 16 vCPUs (AMD EPYC).", "Our DFT code, r²SCAN single point with band energies (12 atoms, 126 k-points, bands at 4 k-points): 13 s on 4 vCPUs (AMD EPYC).", "Our DFT code, r²SCAN DFPT Γ-point phonons, permittivity and Born charges with their ground state (12 atoms, 96 k-points, further k-points of its own for the field's response): 83 s on 16 vCPUs (AMD EPYC).", "pydefect, finite-size charge corrections, 19 runs: 2 to 6 s each on 4 vCPUs, summing to 43 s.", "Its runs, timed or not, include those on the perfect crystal, and the semilocal search for the defect's structures."]}}